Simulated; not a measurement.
{"formula": "BaCaMgF6", "space_group": "P-31c", "property": "Bader charges", "method": {"name": "r²SCAN, with Bader's analysis of the density", "program": "our DFT code", "known_error": "In our tests on over 100 crystals, our DFT code's and VASP's mean charges of an element differed by 0.01 e in the median, and by about 0.3 e at most, in perchlorates, where our DFT code's match a calculation with all the electrons."}, "notes": ["A Bader charge is not an oxidation state: in a salt it's usually smaller, and in an alloy it also counts how the atoms share the space.", "Our own script averages the atoms' charges, and gives any maximum of the density on a bond between two like atoms of a non-metal or metalloid to those atoms.", "The remaining notes are on the crystal's structure and ground state.", "The gap of a halide in r²SCAN is typically 25 to 35% too narrow, by our tests."], "structure": {"cell": {"a": 5.649, "c": 10.852}, "sites": [["Ba", "2b", 0, 0, 0], ["Ca", "2c", "1/3", "2/3", 0.25], ["Mg", "2d", "2/3", "1/3", 0.25], ["F", "12i", 0.0322, 0.3843, 0.6464]], "relaxed_in": "r²SCAN", "starting_structure": "a calculated one from the Alexandria database"}, "values": {"mean_charges_e": {"Ba": 1.76, "Ca": 1.67, "Mg": 1.79, "F": -0.87}, "mean_basin_volumes_Å3": {"Ba": 26.5, "Ca": 11.8, "Mg": 4.5, "F": 17.5}}, "ground_state": {"method": "r²SCAN", "program": "our DFT code", "energy_above_hull_meV_per_atom": 76, "magnetic_order": "none"}, "run_times": {"this_property": ["Our DFT code, r²SCAN single point with Bader charges (18 atoms, 196 k-points): 20 s on 4 vCPUs (AMD EPYC)."]}}